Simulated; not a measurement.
{"formula": "BaFe2Se3", "space_group": "Pmc2_1", "property": "altermagnetism and spin splitting", "method": {"name": "r²SCAN+rVV10", "program": "dft", "known_error": "Its classing of a given order agreed with a second analysis for all 137 antiferromagnets in our tests, so it is as sure as the calculated order and structure."}, "notes": ["The remaining notes are on the crystal's structure and ground state.", "Without a U, the gap in r²SCAN+rVV10 of a compound with moments on an open d shell can be several times too narrow.", "r²SCAN+rVV10 can choose the wrong magnetic order, or give one to a crystal that really has none."], "values": {"is_altermagnet": false, "largest_spin_moment_within_a_sphere_μB": 3.18, "best_other_order_less_best_altermagnet_meV_per_magnetic_atom": -110}, "measured": ["Measured on BaFe2Se3 (orthorhombic Pnma): ordered moment 2.8 μB (powder, for Fe, neutron scattering).", "Measured on BaFe2Se3 (Pnma): ordered moment 2.75 μB (for Fe, 5 K, neutron powder diffraction)."], "structure": {"cell": {"a": 5.374, "b": 9.146, "c": 12.08}, "sites": [["Ba", "2a", 0, 0.2239, 0], ["Ba", "2b", 0.5, 0.2711, 0.3681], ["Fe", "4c", 0.2638, 0.1114, 0.6797], ["Fe", "4c", 0.2647, 0.3971, 0.6956], ["Se", "2a", 0, 0.0608, 0.2775], ["Se", "2a", 0, 0.2676, 0.5656], ["Se", "2a", 0, 0.4838, 0.3292], ["Se", "2b", 0.5, 0.0115, 0.0403], ["Se", "2b", 0.5, 0.2396, 0.8267], ["Se", "2b", 0.5, 0.4248, 0.093]], "relaxed_in": "r²SCAN+rVV10", "starting_structure": "a measured one from the Crystallography Open Database"}, "ground_state": {"method": "r²SCAN+rVV10", "program": "dft", "energy_above_hull_meV_per_atom": 0, "magnetic_order": "antiferromagnetic"}, "notes_on_the_results": {"notes": ["In the calculated order, spins are parallel out to 2.62 Å, and opposed in all of the Fe1–Fe1 pairs at 2.83 Å and in all of the Fe2–Fe2 pairs at 2.84 Å. An element's sites are numbered as they come in the structure. The real crystal's pattern can be another.", "It isn't an altermagnet, since a translation takes one spin's atoms to the other's, which makes the two spins' bands the same at every k-point. Of the orders that were searched, the best altermagnet lies 110 meV per Fe higher. That compares the best order of each sort on the structure and k-points of the search's rougher runs, and so leaves out what each gains by relaxing.", "The remaining notes are on the crystal's structure and ground state.", "The crystal's relaxation began in space group Pnma with 24 atoms in the primitive cell, and didn't keep that symmetry."]}}